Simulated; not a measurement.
{"formula": "CaYCuTe2S", "space_group": "Cmcm", "property": "barrier to an ion's migration", "of": {"ion": "Cu", "charge": 1, "mechanism": "interstitial", "path": "the easiest"}, "method": {"name": "r²SCAN in a supercell, on paths from nudged elastic bands in the learned potential PET-MAD", "program": "The DFT code, with UPET 0.3.1 and ASE 3.30 for the paths", "known_error": "For insulators' own interstitials we have compared only four barriers with measurements, and plain r²SCAN was 0.2 to 0.4 eV too low for F in three fluorites, and 0.06 for Ag in AgBr."}, "notes": ["The barrier is the least energy, above the lowest form of one isolated interstitial, at which the hops that were found join into an endless path. The energy to make the interstitial, its binding to other defects, and zero-point motion are left out.", "The supercell has 60 atoms and repeats every 10.4 Å, with the crystal's lattice held. The interstitial is made by adding Cu⁺, against a uniform background charge, so no polaron goes with it.", "The potential's own figures, the hops' lengths, the neighbours at the saddle and the size corrections come from structures that the learned potential PET-MAD relaxed and DFT didn't. The potential was trained on r²SCAN, and has no notion of charge.", "Each energy has its own size correction, for the strain between the defect and its periodic copies, which the potential finds in a cell of 240 atoms.", "The search follows a limited number of forms and hops, and can miss a lower path.", "Fixed settings of the search for hops, unless a run says otherwise: BFGS relaxes the defect's forms to 0.015 eV/Å or for 150 steps, whichever comes first. Each hop is first relaxed halfway along, in up to 5 of the roomiest ways past the atoms in between. Only hops that may bear on a barrier, and a few more, get a band, by one of those ways. Another way gets one only if its middle lies below that band's top, so a lower way can be missed. A band starts with 5 to 9 images between its ends, and has springs of 1 eV/Å² and the improved tangent. FIRE moves it to 0.3 eV/Å or for 25 steps, and then, with its top image climbing and looser limits for the others, to 0.04 eV/Å or for 80 steps. A band that passes a resting place is split there. A top image that hasn't settled is then moved on its own, by BFGS. A hop is given up if its ends relax to other places, if over 0.12 eV/Å is left on its top image, or if an atom jumps over 2.2 Å between images. In a larger cell BFGS relaxes each form and saddle to 0.01 eV/Å or for 110 steps, with a saddle kept from moving along its unstable mode, or along its band if none is found. It counts as lost there if its fastest atom's distance to one of its 4 nearest neighbours changes by over 0.3 Å. Any band still running 120 minutes into the search is stopped, and so is any relaxation at 180 minutes.", "Fixed settings of the denser bands in PET-MAD: up to 12 hops that still have no saddle, and may decide the easiest path or the barrier that was asked for, get such bands from two starts, and keep the lower. Those have 7 to 35 images between their ends, whatever number the run has set, and springs of 5 eV/Å². FIRE moves them whole for up to 250 steps, and only then do their top images climb, by BFGS. They are given up 220 minutes into the search, and in this potential the search's other two limits on time are 180 minutes longer than usual.", "Fixed settings of DFT's correction of a hop: it takes up to 10 quasi-Newton steps, which start from the potential's force constants and move no atom over 0.2 Å. They end once the next is predicted to change the energy by under 0.02 eV, or 0.06 after the last that is allowed, and that change is added. A saddle whose first forces reach 0.15 eV/Å (rms) is also tested by a step off it, if any step is left.", "The values leave out spin–orbit coupling.", "The remaining notes are on the crystal's structure and ground state.", "r²SCAN puts Cu's and Ag's filled d levels too high, so such a compound's gap is typically 0.6 to 1.1 eV too narrow, and can close.", "With spin–orbit coupling a gap in r²SCAN is usually too narrow, so it needn't be nearer the real one than the gap without."], "values": {"barrier_eV": 0.18, "path_crosses_the_crystal": "along a", "hops_calculated_in_DFT": [{"between": "form B and form B", "atoms_move_by_Å": [2.58, 1.99], "saddle_above_the_lowest_form_eV": 0.18}], "energy_above_the_lowest_form_eV": {"form A": 0.0, "form B": 0.17}, "neighbours_of_the_ion_that_moves_farthest": {"at_the_limiting_saddle": "1 S at 2.25 Å and 2 Te at 2.59 Å", "nearest_other_atom_there": "Cu at 2.48 Å", "nearest_S_there_had_they_not_moved": "2.11 Å", "nearest_S_when_it_is_on_its_lattice_site": "2 at 2.42 Å"}, "size_correction_in_the_barrier_eV": -0.01, "by_the_learned_potential_alone": {"barrier_eV": 0.18, "energies_along_the_limiting_hop_without_size_correction_eV": [0.18, 0.16, 0.19, 0.19, 0.16, 0.18, 0.18], "limiting_hop_bows_by_Å": 0.1}}, "structure": {"cell": {"a": 4.145, "b": 13.995, "c": 10.439}, "sites": [["Ca", "4c", 0, 0.28, 0.25], ["Y", "4a", 0, 0, 0], ["Cu", "4c", 0, 0.518, 0.25], ["Te", "8f", 0, 0.3506, 0.5695], ["S", "4c", 0, 0.9287, 0.25]], "relaxed_in": "r²SCAN", "starting_structure": "a calculated one from the Open Quantum Materials Database"}, "ground_state": {"method": "r²SCAN", "program": "dft", "energy_above_hull_meV_per_atom": 67, "magnetic_order": "none"}, "notes_on_the_results": {"notes": ["As the potential relaxes it, without DFT, the interstitial can rest in several forms. Form A is at (0.00, 0.18, 0.57), with 1 S at 2.36 Å and 3 Te at 2.50 to 2.59 Å. Form B, which is 0.15 eV higher, is at (0.42, 0.59, 0.25), with 1 S at 2.32 Å, 4 Te at 2.70 to 3.15 Å, 1 Ca at 2.98 Å, 2 Y at 3.00 Å and 2 Cu at 2.54 to 2.65 Å. Form C, which is 0.49 eV higher, is a pair of Cu atoms 2.47 Å apart, in place of one on a site of Cu.", "The search found no way from form A onto the endless path that is as low as the path itself, whose forms lie about 0.2 eV or more above that one. That difference is part of the barrier, which therefore suits interstitials that have had time to settle among their forms. One that is already on the path moves more easily. For the lowest interstitial, the limiting saddle and the other form, DFT's energy is that of a structure which the potential relaxed and DFT didn't, since DFT's forces on it were already small. As the potential relaxes it, form B has equivalent places 0.6 Å apart, which the search counts as one. No saddle was sought for the step between them, so if the path needs that step, the barrier may be higher.", "On the potential's interstitial and saddle, r²SCAN found forces of 0.04 eV/Å (rms), for which the change from relaxing, under 0.02 eV, was only estimated.", "Of 40 candidate hops, the potential has a finished band for 28. The search dropped 10 of the 40 beforehand, for lying over about 5 eV halfway or for sliding to another resting place. With no correction for the cell's size, it has the limiting hop's top at 0.19 eV. The lowest hops that this calculation left to the potential are one from form B to form C, of 1.29 Å, with its top at 0.51 eV; one from form C to form C, of 2.77 Å along a, at 0.81 eV; one from form A to form C, in which 2 atoms move together, by 2.92 and 1.62 Å, at 1.03 eV. Those with no finished band include one from form C to form C, in which 3 atoms move, by 3.55, 1.62 and 1.62 Å, whose roughly relaxed middle lies at 2.21 eV.", "By the potential alone, on structures that it relaxed and with its size corrections, joining hops into one network in the ac plane takes 0.87 eV more than its own easiest path.", "Joining hops into one network in all three directions takes 1.20 eV, by a calculation that rests partly on structures which only the potential relaxed.", "In the supercell the potential has 0.19 eV for the saddle that limits its own easiest path, and on the same structures, with no atom moved, a second potential, PET-OMat, has 0.07 eV."]}, "run_times": {"this_property": ["The learned potential PET-MAD, relaxations and nudged elastic bands for an interstitial's hops, then single points of the smaller cell in PET-OMat (61 atoms, at least 28 paths, minima and saddles relaxed again with 241 atoms): 31 min on 16 vCPUs (AMD EPYC).", "The learned potential PET-MAD, finite-difference Hessian to precondition DFT's steps, 3 runs (61 atoms): 34 to 35 s each on 4 vCPUs (Intel Xeon), summing to 1.7 min.", "r²SCAN single point, 3 runs (61 atoms, 4 k-points, charged cell): 33 to 40 s each on 4 vCPUs (AMD EPYC), summing to 1.9 min.", "Together these used 8.5 vCPU-hours."]}}